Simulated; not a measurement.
{"formula": "Tl3Y2BiSe6", "space_group": "C2/m", "property": "spin–orbit splittings at the band edges", "method": {"name": "r²SCAN with spin–orbit coupling", "program": "dft", "known_error": "In our tests on 11 semiconductors with no atom heavier than tellurium, r²SCAN's split-off energies were typically 5% under the measured ones (in Carrier and Wei, arXiv:cond-mat/0403409), while its gaps are usually too narrow, and its spin splittings have had only one test against measurement (Sakano et al., arXiv:1205.3005)."}, "notes": ["The bands, and so the gap, were made self-consistent with spin–orbit coupling, with no atom moved.", "The crystal has an inversion, which with time reversal keeps every level twofold, so no band's spins are split.", "Coordinates of k are in the reciprocal axes of the conventional cell.", "The remaining notes are on the crystal's structure and ground state.", "Without spin–orbit coupling, the gap in r²SCAN+rVV10 of a compound of Pb, Bi or Po can be far wider than the real one, as it is in PbTe and Bi₂Te₃.", "With spin–orbit coupling a gap in r²SCAN+rVV10 is usually too narrow, so it needn't be nearer the real one than the gap without."], "caution": "Some of these results are doubtful; see the notes after them.", "structure": {"cell": {"a": 7.239, "b": 12.542, "c": 8.015, "beta": 107.5}, "sites": [["Tl", "2a", 0, 0, 0], ["Tl", "4g", 0, 0.3343, 0], ["Y", "4h", 0, 0.1668, 0.5], ["Bi", "2d", 0, 0.5, 0.5], ["Se", "4i", 0.229, 0, 0.7091], ["Se", "8j", 0.2402, 0.3297, 0.7097]], "relaxed_in": "r²SCAN+rVV10", "starting_structure": "a calculated one from the Alexandria database"}, "values": {"r²SCAN_gap_without_the_coupling_eV": 0.96, "r²SCAN_gap_with_the_coupling_eV": 0.54, "valence_top_at": "zone-boundary point k = (0, 0, 0.5)", "conduction_bottom_at": "zone-boundary point k = (0, 1, 0)", "valence_spin_splitting_meV": 0, "valence_spin_splitting_coefficient_α_eV_Å": 0, "conduction_spin_splitting_meV": 0, "conduction_spin_splitting_coefficient_α_eV_Å": 0}, "ground_state": {"method": "r²SCAN+rVV10", "program": "dft", "energy_above_hull_meV_per_atom": 2, "magnetic_order": "none"}, "notes_on_the_results": {"notes": ["In so narrow a gap the coupling may have inverted the bands, which this calculation doesn't check.", "Without the coupling, the conduction edge at the zone-boundary point k = (0, 1, 0) has three levels within 1.06 eV. With it, the second pair of levels there lies 1.12 eV higher than the first, and the third 1.66 eV higher. The closest fit to one threefold level has a split-off energy of 1.02 eV. That doesn't count as a value, since levels so far apart may be unrelated, and fit by chance.", "Without the coupling, the valence edge isn't a threefold level that lies clear of the other bands, so it gets no split-off energy."]}, "run_times": {"this_property": ["r²SCAN single point, 2 runs (12 atoms): 21 s (30 k-points) and 33 s (108 k-points) on 4 vCPUs (Intel Xeon).", "r²SCAN single point with band energies (12 atoms, 30 k-points, bands at 77 k-points): 7 s on 16 vCPUs (AMD EPYC).", "r²SCAN single point with band energies (12 atoms, 30 k-points, bands at 31 k-points): 25 s on 4 vCPUs (Intel Xeon).", "r²SCAN+SOC single point with band energies (12 atoms, 30 k-points, with a search for the band edges over many further k-points): 11 s on 16 vCPUs (AMD EPYC).", "Together these used 10 vCPU-minutes."]}}